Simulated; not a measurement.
{"formula": "B6O", "space_group": "R-3m", "property": "the elastic constants, and the bulk, shear and Young's moduli, in a hybrid", "method": {"name": "small strains in a hybrid, starting from the crystal as relaxed in r²SCAN0", "program": "dft", "run_in": "r²SCAN0", "as_run": ["The DFT code strained the relaxed crystal in r²SCAN0. Its stresses are corrected for a coarse k-mesh by runs of r²SCAN."], "in_general": "The crystal is strained slightly along each independent direction, in the hybrid that relaxed it and its own magnetic order. Each cell's atoms are relaxed on a coarse k-mesh, and r²SCAN's change of stress on a fine one corrects for that, except in a magnetic or correlated insulator, or where a strain nearly closes r²SCAN's gap. The moduli are Hill's means at 0 K. The DFT code relaxes the crystal and each strained cell's atoms, and gives the stresses. Our own scripts combine them and fit the constants."}, "notes": ["The DFT code strained the relaxed crystal in r²SCAN0. Its stresses are corrected for a coarse k-mesh by runs of r²SCAN."], "structure": {"cell": {"a": 5.35, "c": 12.236}, "sites": [["B", "18h", 0.1105, 0.8895, 0.3876], ["B", "18h", 0.1578, 0.8422, 0.1404], ["O", "6c", 0, 0, 0.1222]], "relaxed_in": "r²SCAN0", "starting_structure": "a measured one from the Crystallography Open Database"}, "values": {"bulk_modulus_in_GPa": 247, "shear_modulus_in_GPa": 230, "Young's_modulus_in_GPa": 526}, "notes_on_the_results": {"notes": ["Elastic constants in GPa (atoms relaxed under strains of about 1%, x along a and y in the plane of a and b): C₁₁ = 645, C₁₂ = 133, C₁₃ = 48.7, C₃₃ = 502, C₄₄ = 196, C₁₄ = 25.2.", "A polycrystal, by Hill's mean: bulk modulus 247 GPa, shear modulus 230 GPa, Young's modulus 526 GPa, Poisson's ratio 0.14.", "Held at the hybrid's lattice and not its own, and with its atoms relaxed, r²SCAN gives a bulk modulus of 247 GPa and a shear modulus of 222 GPa."]}, "run_times": {"this_calculation": ["r²SCAN relaxation in a fixed cell for the elastic constants (14 atoms, 6×6×6 k-mesh, 4 steps): 10 s on 4 vCPUs (AMD EPYC).", "r²SCAN relaxation in a fixed cell for the elastic constants, 4 runs (14 atoms, 6×6×6 k-mesh, 4 steps): 5 to 6 s each on 16 vCPUs (AMD EPYC), summing to 22 s.", "r²SCAN0 relaxation in a fixed cell for the elastic constants, 4 runs (14 atoms, 4×4×4 k-mesh): from 7 s (2 steps) to 16 s (3 steps) on 16 vCPUs, summing to 39 s.", "r²SCAN single point for the elastic constants, 8 runs (14 atoms): from 4 s (4×4×4 k-mesh) to 6 s (6×6×6 k-mesh) on 4 vCPUs (AMD EPYC), summing to 39 s.", "Together these used 20 vCPU-minutes."]}}